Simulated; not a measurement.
{"formula": "Ru2TiSn", "space_group": "Fm-3m", "property": "relaxed structure and formation energy", "method": {"name": "r²SCAN", "program": "dft", "known_error": "On alloys and other crystals with few anions or none in our tests, it missed measured formation enthalpies by 0.05 eV per atom and volumes by 1.5% on average."}, "notes": ["A learned potential took the relaxation's first steps, and DFT finished it. No distortion of lower symmetry was looked for, except any that an order of spins or orbitals brings, so the crystal may be unstable against one.", "The values with spin–orbit coupling rest on a further run, with no atom moved. All the others leave it out.", "The hull is built from a list of measured and predicted phases of these elements, in the same method. Most of those were relaxed by a learned potential and then loosely by DFT, which in a few left the potential's cell as it was.", "In our tests the cohesive energies of 22 transition metals missed by 0.4 eV per atom on average, and a compound carries its elements' errors in proportion.", "The formation energy is relative to hcp Ru, ω-Ti (lower in r²SCAN than its usual form) and grey Sn.", "Our list of phases has no other structure of this formula, so none was compared.", "The relaxed crystal is itself among the listed phases, one from the Materials Project.", "Its two gaps alone don't show whether spin–orbit coupling has inverted the bands.", "In an intermetallic compound, boride, carbide or silicide of a transition metal, the gap in r²SCAN can be too wide as well as too narrow."], "caution": "Some of these results are doubtful; see the notes after them.", "values": {"formation_energy_eV_per_atom": -0.648, "energy_above_hull_meV_per_atom": 0, "cohesive_energy_eV_per_atom": 5.78, "band_gap_eV": 0.14, "gap_is_direct": false, "least_direct_gap_eV": 0.23, "density_g_per_cm3": 10.02, "volume_Å3_per_atom": 15.27, "magnetic_order": "none", "formation_energy_with_spin_orbit_eV_per_atom": -0.644, "band_gap_with_spin_orbit_eV": 0.14, "least_direct_gap_with_spin_orbit_eV": 0.23, "dimensions_of_bonding": 3, "is_polar": false, "nearest_neighbours_Å": {"Ru–Sn": 2.71, "Ru–Ti": 2.71}, "neighbours": {"Ru": "4 Sn at 2.71 Å, 4 Ti at 2.71 Å and 6 Ru at 3.13 Å", "Ti": "8 Ru at 2.71 Å and 6 Sn at 3.13 Å", "Sn": "8 Ru at 2.71 Å and 6 Ti at 3.13 Å"}, "lowest_mixture_of_other_formulas": [{"formula": "Ti5Ru6Sn", "space_group": "Immm", "share_of_atoms": 0.6, "formation_energy_eV_per_atom": -0.767, "structure_is_by_analogy": true}, {"formula": "Ru2Sn3", "space_group": "P-4c2", "share_of_atoms": 0.333, "formation_energy_eV_per_atom": -0.151, "structure_is_from": "the Materials Project"}, {"formula": "Ru", "share_of_atoms": 0.067}], "energy_above_that_mixture_meV_per_atom": -137}, "structure": {"cell": {"a": 6.252}, "sites": [["Ru", "8c", 0.25, 0.25, 0.25], ["Ti", "4a", 0, 0, 0], ["Sn", "4b", 0.5, 0.5, 0.5]], "relaxed_in": "r²SCAN", "before_relaxation": {"source": "a calculated one from the Materials Cloud three-dimensional crystals database, as copied in the data set Massive Atomic Diversity", "space_group": "Fm-3m", "cell": {"a": 6.216}, "sites": [["Ru", "8c", 0.25, 0.25, 0.25], ["Ti", "4a", 0, 0, 0], ["Sn", "4b", 0.5, 0.5, 0.5]]}}, "notes_on_the_results": {"notes": ["With a gap as narrow as this crystal's, r²SCAN can put the wrong valley lowest, as it does in Ge.", "No moments survive from a start with parallel spins.", "The band gap is indirect, from Γ to X. The least direct gap lies at Γ."]}, "run_times": {"relaxation_and_ground_state": ["r²SCAN single point, 6 runs (4 atoms): from 1 s (6×6×6 k-mesh) to 6 s (5×5×5 k-mesh, spin-polarised) on 4 vCPUs, summing to 15 s.", "r²SCAN relaxation (4 atoms, 7×7×7 k-mesh, 4 steps): 4 s on 4 vCPUs (AMD EPYC).", "r²SCAN single point with band energies, 4 runs (4 atoms, 7×7×7 k-mesh): from 2 s (bands at 73 k-points) to 3 s (bands at 2 k-points) on 4 vCPUs, summing to 10 s.", "r²SCAN+SOC single point with band energies, 2 runs (4 atoms, 6×6×6 k-mesh): 7 s (bands at 7 k-points) and 21 s (with a search for the band edges) on 4 vCPUs.", "Together these used 3.8 vCPU-minutes."]}}